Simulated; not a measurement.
{"formula": "La6SbAs2P3", "space_group": "C2/m", "property": "optical response and colour of a metal", "method": {"name": "r²SCAN+rVV10", "program": "dft", "known_error": "In our tests on 21 metals, its reflectance near 633 nm missed the measured one by 4 percentage points in the median, but by 19 to 28 in copper, TiN and AuAl₂, and in an earlier test by 38 in VN."}, "notes": ["The spectrum is that of independent particles, without local fields or spin–orbit coupling. The free electrons' damping isn't calculated, but taken as 0.1 eV. The transitions between bands are smeared by 0.1 eV, and their lifetimes, which would smooth peaks and dips, are left out.", "A reflectance is a flat surface's at normal incidence, and the colour is that of its mirror reflection in daylight. They and ε are means over polarisations. The film is free-standing and has that mean ε, and the sunlight is AM1.5G. The sphere is far smaller than the wavelength, and a value for a range is a mean over photon energy. The dip is the lowest clear local minimum from 390 to 750 nm, and its place is only rough.", "r²SCAN+rVV10 misplaces the f levels of La, so the transitions from or to them are unreliable."], "caution": "Some of these results are doubtful; see the notes after them.", "values": {"unscreened_plasma_energy_of_free_electrons_eV": null, "polarisation_of_plasmon_and_onset": "none, as they are those of the mean ε", "lowest_plasmon_eV": null, "interband_onset_eV": null, "reflectance_percent": {"450 nm": 34, "550 nm": 31, "633 nm": 33, "650 nm": 34}, "permittivity_at_633_nm": {"ε1": 7.6, "ε2": 8.2}, "dip_in_reflectance": {"wavelength_nm": 520, "reflectance_percent": 30}, "interband_ε2": {"0.5 eV": 9.3, "0.75 eV": 11, "1 eV": 9.9, "1.25 eV": 9.1, "1.5 eV": 8.7, "2 eV": 8.1, "3 eV": 9.0, "5 eV": 7.5}, "colour_CIELAB": {"L*": 63, "a*": 4, "b*": -3, "C*": 6}, "sunlight_absorbed_by_an_opaque_piece_percent": 65, "daylight_through_a_10_nm_film_percent": 48, "width_of_hyperbolic_range_eV": 0.0, "absorption_of_a_small_sphere_in_water_um2_per_um3": {"400 to 700 nm": 10, "700 to 1350 nm": 4.9}, "mean_interband_ε2_from_800_to_2500_nm": 9.8}, "structure": {"cell": {"a": 19.029, "b": 4.358, "c": 8.744, "beta": 103.35}, "sites": [["La", "4i", 0.1663, 0, 0.586], ["La", "4i", 0.172, 0, 0.0834], ["La", "4i", 0.4991, 0, 0.264], ["Sb", "2a", 0, 0, 0], ["As", "4i", 0.3328, 0, 0.6654], ["P", "2c", 0, 0, 0.5], ["P", "4i", 0.3336, 0, 0.1681]], "relaxed_in": "r²SCAN+rVV10", "starting_structure": "a calculated one from the Alexandria database"}, "ground_state": {"method": "r²SCAN+rVV10", "program": "dft", "energy_above_hull_meV_per_atom": 22, "magnetic_order": "none"}, "notes_on_the_results": {"notes": ["In this method it is a semimetal, whose few free carriers depend on how the Fermi level is smeared. Their plasma energy comes out about 0.7 eV, which is too rough to count as a value, and the plasmon gets none either.", "Up to 8 eV, the mean ε₂ of the transitions between bands has local peaks of 11 at 0.7 eV, 10 at 4.0 eV and 9.3 at 6.1 eV. It is already over 1 at 0.3 eV, the lowest energy that is looked at, so no onset is given.", "The absorption of a small sphere of it in water has no strong, clear peak between 0.5 and 5 eV, but rises to 47 μm² per μm³ by 5 eV. The sphere's plasmon needs ε₁ near −3.5 and a small ε₂.", "The remaining notes are on the crystal's structure and ground state.", "The ground state's bands, in r²SCAN+rVV10, touch or overlap only slightly, and that functional can close a real gap."]}, "run_times": {"this_property": ["r²SCAN+rVV10 single point with independent-particle optics (12 atoms, 200 k-points, 100-point k-mesh for the optics, 232 bands, k·p interpolation between the k-points): 81 s on 16 vCPUs (AMD EPYC)."]}}